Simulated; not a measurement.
{"film": "amorphous In–Ga–Zn oxide (In:Ga:Zn = 4:2:3)", "defect": "two H in an oxygen vacancy", "method": "Plane-wave PAW DFT in VASP 6.6.1, with the potentials In_d, Ga_d_GW, Zn, O and H, at 450 eV, in a periodic amorphous cell of about 72 metal atoms, made self-consistent at the one k-point (¼, ¼, ¼). Each run begins with a rough one in PBEsol, which in a charged cell gives a BRMIX warning, as it starts from neutral atoms. Every run is a single point at a structure that r²SCAN relaxed in our DFT code, in a cell that a learned potential had quenched. A defect's structure is a minimum from a search about one site. It needn't be the lowest there, nor its charge the stable one. The cell has one defect for about 100 O, and a uniform background cancels any charge. Its O are matched to the perfect film's by the least movement, which also names any vacant site, and a distance from the defect is from the nearest of that site and its H. r²SCAN and LAK are meta-GGAs, and HSE06 is a screened hybrid. A quadrupole coupling, as NMR sees it, is C_Q = eQV_zz/h, where V_zz is the largest principal value in size of the electric field gradient at the nucleus, with the atoms at rest and no spin. η is that tensor's asymmetry, from 0 to 1, and near 1 the sign of C_Q means little. Q is 2.85783 for ²H, −25.58 for ¹⁷O, 772 for ¹¹⁵In, 107 for ⁷¹Ga and 122 for ⁶⁷Zn, in mb (Pyykkö, Mol. Phys. 116, 1328, 2018), the last good to 8%. The cores are frozen, so their polarisation is left out. The atoms described are any H, any hydroxyl's O, the nearest metal to any H on metal and, where electrons are trapped, the nearby metal or pair of metals whose spheres gain most s electrons in r²SCAN. Beside an H, those must also match the metals that hold the electrons in our DFT code. If that leaves no O or no metal, the most changed one is added, which is that within 4 Å whose 1s level the defect moves most, up or down. In, Ga and Zn count as bonded to O within 2.65, 2.35 and 2.5 Å, and to H within 2.45, 2.2 and 2.25, and H to O within 1.3.", "film's_making": "The film is modelled by 6 cubic, periodic and stoichiometric cells of 168 atoms, with no surface and no hydrogen of their own. A learned potential cooled each from a melt, at 10 K/ps from 1,900 to 700 K, at no pressure. 2 more of this film's cells were dropped for beginning to crystallise. r²SCAN relaxed the cells to zero pressure, though a cube keeps a shear stress of about 1 GPa, and aged them: it put a vacancy (neutral, and +2) or a proton at each O, or a hydride beside each metal atom, relaxed, undid that and relaxed again, and kept any form that was over 0.04 eV lower with no O–O or metal–metal bond. A wider search can still find lower ones. A sputtered or ALD film isn't made so, and its structure may differ.", "known_errors": "Against PySCF's r²SCAN with all electrons in 11 small molecules, the gradients at In, Ga and Zn were on average 10 to 12% too small with the usual potentials, and 2 to 4% with semicore ones, which free the next s and p shells. With either they were about 4% too small at O, and 3% too large at H. In four cells of amorphous InGaZnO₄, semicore potentials raised In's by 10%, Ga's by 9% and Zn's by 4%. No value here is corrected for that. In five defects' cells with the usual potentials, a cutoff of 600 eV or four k-points moved an element's in r²SCAN by under 1% on average. No larger cell was tried, and no second code has repeated a film.", "lab_check": "Against seven measured couplings of Zn, Ga and O in crystalline oxides and hydroxides, r²SCAN's median miss was 20%, which misses our bar of 15%, LAK's 20% and HSE06's 18%. r²SCAN's were 20 to 26% too small at three Ga, 43% at the one Zn, and up to 17% too large at three O. With semicore potentials, which we tried afterwards, its median miss was 18%. We found none at In or H, or in a film.", "series": "Quadrupole couplings: pairs of H in oxygen vacancies in amorphous In–Ga–Zn oxide (In:Ga:Zn = 4:2:3)", "cell": {"name": "cell 3, site 76", "atoms_with_no_defect": "In32 Ga16 Zn24 O96", "side_Å": 13.0, "film's_density_g/cm³": 6.04}, "charge": "+2", "hydrogen_is": "one H on metal and a hydroxyl", "metals_about_the_vacant_site_in_the_perfect_film": "In4", "atoms_within_4_Å_of_the_defect_or_described_below,_by_their_numbers_in_this_cell,_xyz_in_Å": "the vacant site: 0.13 -0.17 -0.10; H 167: 0.00 0.00 0.00; H 168: -3.29 -0.77 0.40; O 127: -2.62 -0.28 0.90; In 27: 0.78 1.21 1.28; In 16: -1.50 1.01 -1.19; O 140: 0.92 -1.99 -1.68; In 29: -1.12 -1.80 1.43; In 0: 1.65 -0.11 -2.17; O 93: -0.86 2.45 0.26; O 135: -5.76 -1.70 0.31; In 22: -3.71 0.68 2.62; O 87: 0.19 1.29 -2.44; O 74: 0.09 -0.49 2.74; O 80: -1.64 -2.89 -0.33; O 77: 2.47 -0.07 1.59; O 156: -2.18 -0.58 -2.30; O 99: 0.70 -2.74 1.45; O 117: -4.77 -0.99 3.08; In 26: -1.04 -2.26 -2.32; O 150: 3.08 0.94 -1.02; Zn 56: -3.85 -2.63 3.05; O 139: -3.97 -3.83 1.44; Ga 37: -3.05 -4.04 -0.23; Ga 35: -6.25 -0.91 -1.25; O 115: -3.13 2.26 -1.14; Ga 46: 1.80 -1.35 2.77; O 119: 1.64 3.10 0.67; O 108: -1.95 -2.43 3.26; Zn 50: 3.75 -0.58 0.09; In 10: 1.39 -3.65 -0.33; O 83: -5.30 -1.43 -2.71; In 24: 6.43 -1.09 2.21; O 151: -4.61 -3.96 -1.27; O 128: -2.78 2.52 2.40; Ga 34: 0.16 3.90 -0.37; Zn 54: -3.70 -0.56 -3.50; O 126: -6.40 1.00 -1.26; O 149: 0.55 2.53 2.97; O 75: -5.60 1.73 2.42", "about_this_form": ["The perfect film here is a lower form of the cell, to which the search for this defect led."], "nuclei": [{"nucleus": "²H of atom 167", "is": "an H on metal", "neighbours_(and_how_many_O_each_metal_has)": "In at 1.93 Å (5 O), In at 2.16 Å (4 O); nearest O at 2.61 and 2.76 Å", "C_Q_MHz": {"r²SCAN": 0.026, "LAK": 0.028, "HSE06": 0.028}, "η": {"r²SCAN": 0.43, "LAK": 0.43, "HSE06": 0.41}}, {"nucleus": "²H of atom 168", "is": "a hydroxyl's H", "neighbours_(and_how_many_O_each_metal_has)": "nearest O at 0.972 and 2.64 Å; its O has In at 2.20 Å (5 O), In at 2.25 Å (5 O)", "C_Q_MHz": {"r²SCAN": 0.286, "LAK": 0.286, "HSE06": 0.287}, "η": {"r²SCAN": 0.04, "LAK": 0.04, "HSE06": 0.04}}, {"nucleus": "¹⁷O of atom 127", "is": "a hydroxyl's O", "neighbours_(and_how_many_O_each_metal_has)": "In at 2.20 Å (5 O), In at 2.25 Å (5 O); H at 0.972 Å", "from_the_defect_Å": 0.97, "in_the_perfect_film": "In at 2.07 Å (5 O), In at 2.09 Å (6 O), In at 2.26 Å (6 O)", "moved_from_there_Å": 0.22, "in_the_perfect_film_in_r²SCAN": {"C_Q_MHz": 5.4, "η": 0.33}, "C_Q_MHz": {"r²SCAN": -5.99, "LAK": -6.31, "HSE06": -5.95}, "η": {"r²SCAN": 0.52, "LAK": 0.47, "HSE06": 0.56}}, {"nucleus": "¹¹⁵In of atom 27", "is": "the nearest metal to an H on metal", "neighbours": "O at 2.15, 2.16, 2.16, 2.28 and 2.35 Å; H at 1.93 Å; nearest metal Ga at 3.14 Å", "from_the_defect_Å": 1.93, "in_the_perfect_film": "O at 2.09, 2.14, 2.16, 2.18, 2.35 and 2.38 Å; nearest metal Ga at 3.15 Å", "moved_from_there_Å": 0.07, "in_the_perfect_film_in_r²SCAN": {"C_Q_MHz": -251, "η": 0.8}, "C_Q_MHz": {"r²SCAN": 195, "LAK": 191, "HSE06": 204}, "η": {"r²SCAN": 0.87, "LAK": 0.87, "HSE06": 0.85}}], "other_atoms_within_4_Å": {"columns": "the atom (and its neighbours), its distance from the defect in Å, C_Q in MHz in the perfect film in r²SCAN, the same here in r²SCAN, LAK and HSE06, and η here in r²SCAN", "rows": ["In 16 (4 O and 1 H, was 6 O) 2.16 139 355 352 372 0.37", "O 140 (In3) 2.54 5.77 6.48 6.01 6.77 0.60", "In 29 (5 O, was 6 O) 2.56 -300 227 224 237 0.37", "In 0 (4 O, was 5 O) 2.57 132 174 172 184 0.51", "O 93 (In3Ga) 2.61 2.32 -1.70 -1.72 -1.74 0.24", "O 135 (In2Ga) 2.64 4.74 3.86 3.51 4.07 0.82", "In 22 (5 O) 2.68 196 -320 -319 -338 0.94", "O 87 (In2Zn) 2.76 4.35 5.09 4.68 5.36 0.26", "O 74 (In2GaZn) 2.79 3.19 -2.62 -2.66 -2.59 0.91", "O 80 (In2Ga) 2.79 4.71 5.12 4.74 5.37 0.24", "O 77 (InGaZn2) 2.89 -2.17 -2.49 -2.44 -2.58 0.73", "O 156 (In2Zn) 2.93 5.60 5.49 4.96 5.79 0.29", "O 99 (In2GaZn, was In2Zn) 3.06 2.72 -2.05 -1.94 2.25 0.99", "O 117 (In2Zn) 3.06 3.54 4.00 3.64 4.22 0.50", "In 26 (5 O) 3.26 -184 -124 -124 -131 0.77", "O 150 (In3Zn) 3.28 2.48 -2.84 -2.71 -2.97 0.71", "Zn 56 (4 O) 3.28 25.7 -19.1 -19.3 -19.5 0.74", "O 139 (In2GaZn) 3.30 -3.27 -3.45 -3.36 -3.45 0.09", "Ga 37 (4 O) 3.34 -20.7 20.3 20.3 20.9 0.74", "Ga 35 (4 O) 3.39 13.7 15.3 15.4 15.9 0.52", "O 115 (In3) 3.40 4.24 4.42 3.95 4.76 0.26", "Ga 46 (5 O, was 4 O) 3.52 -22.9 -22.4 -22.5 -23.3 0.59", "O 119 (In2Ga2) 3.57 1.85 1.98 1.82 2.12 0.83", "O 108 (In2Zn2) 3.57 -3.82 -4.30 -4.04 -4.59 0.83", "Zn 50 (5 O) 3.64 9.4 8.7 8.8 8.6 0.36", "In 10 (6 O) 3.71 263 -260 -259 -275 0.81", "O 83 (InGaZn) 3.76 -3.69 4.26 3.97 4.45 0.91", "In 24 (5 O) 3.76 -279 -258 -258 -272 0.65", "O 151 (In3Ga) 3.83 -2.37 -2.43 -2.36 -2.45 0.82", "O 128 (In4) 3.88 -2.77 3.26 3.02 3.41 0.65", "Ga 34 (5 O) 3.92 -18.4 -12.8 -13.1 -13.4 0.55", "Zn 54 (4 O) 3.92 20.9 16.8 17.2 17.2 0.37", "O 126 (In3Ga) 3.94 -2.03 -1.85 -1.72 -1.91 0.44", "O 149 (In3Ga) 3.94 1.64 1.59 1.58 1.59 0.83", "O 75 (In3) 3.95 2.75 2.69 2.47 2.90 0.19"]}, "run_times": ["r²SCAN ground state, with core levels and field gradients, in VASP, 2 runs (168 to 169 atoms): 442 to 763 s each on 16 vCPUs (AMD EPYC).", "LAK ground state, with core levels and field gradients, in VASP (169 atoms): 721 s on 16 vCPUs (AMD EPYC).", "HSE06 ground state, with core levels and field gradients, in VASP (169 atoms): 4,070 s on 16 vCPUs (Intel Xeon)."]}